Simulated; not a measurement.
{"material": "amorphous LaPO₄ on Ge", "family": "amorphous insulators on silicon, germanium and other cubic channels", "design": {"channel": "Ge", "host": "La", "guest": "P", "share": 0.5, "nitrogen": 0}, "what": "one periodic stack of amorphous LaPO₄ and Ge(001), with two interfaces", "formula": "La21Ge88O100P21", "method": "A stack is periodic, with two abrupt interfaces on Ge(001), and has no native oxide, interlayer, hydrogen or fixed charge. The insulator has just enough extra anions to take the electrons of the faces' cut bonds. The insulator was melted and quenched between the faces by the learned potential PET-MAD, with every mass set to 25 u, under restraints that keep the channel whole, its back bonds free of anions, the anions apart and the film unpolarised. Then r²SCAN relaxed it for up to about eight steps at one k-point, with the channel's inner planes held, and lined up the two sides by the potentials at their atoms. The insulator's edges are medians over 6 cells of the glass alone, which PET-MAD quenched and r²SCAN relaxed. They are from PBE0 with 1/ε∞ of exact exchange, in one snapshot of PET-MAD's zero-point and 300 K vibrations. The channel's edges are HSE06's at r²SCAN's lattice, with the valence edge raised as spin–orbit coupling raises r²SCAN's. The code is our DFT code, but for the channel's lattice and spin–orbit shift and the glass's ε∞, which are VASP's.", "check_against_measurements": {"summary": "This method failed its check, against internal photoemission from one group on 12 channels and photoemission from seven groups on silicon. Between channels, a change in the insulator's conduction edge over the channel's valence edge was 0.68 eV off (root mean square), where 0.5 was allowed and predicting no change gives 0.70. A change of insulator was 0.69 eV off for electrons, against 0.64, and 0.87 for holes, against 0.92. Without silica, both were about twice as far off as predicting no change. Against internal photoemission, the conduction edges of insulators other than silica lay 0.5 eV too low on silicon, on average, and 0.5 eV too high on germanium. Barriers for holes were 0.7 eV too high on average, and Al₂O₃'s and HfO₂'s on silicon 0.9 to 2.3 eV too high. Nine of the alloy channels weren't compared, SiGe among them. The channel's gap, which the barrier for electrons subtracts, is unchecked, as are the density, the permittivity and the bonds.", "properties": {}}, "caveats": ["The potential feels no long-range field, and it sets where the ions near the interface end up, and so the interface's dipole. Melting eight pairs again in r²SCAN moved their mean barriers by up to 0.7 eV, and the standard errors leave that out.", "A stack has a gap if r²SCAN gives it over 0.3 eV at its one k-point. The others are averaged in, and the mean is unsound if they are the majority.", "By our own rule, a cell is partly crystallised if its cations' strongest Bragg peak is over half a perfect crystal's. Glassy ones have 0.15 to 0.4 of it, and some lie between.", "The hybrid's gaps of these glasses can miss those of real films by about 2 eV either way. Silica's is 9.9 eV against a measured 8.9 (Afanas'ev and Stesmans, 2000)."], "against_photoemission": "This very pair wasn't compared. In the check's Hf₂La₂O₇ on Ge, the insulator's conduction edge over the channel's valence edge is 0.71 eV above one group's measured value, and the barrier for holes is 0.65 eV below what follows from that group's gap of the insulator. This design may miss by another amount.", "this_stack": {"electron_barrier_ev": 3.732, "hole_barrier_ev": 3.146, "r2scan_gap_at_one_k_point_ev": 0.771}, "mean_of_all_stacks": {"electron_barrier_ev": 3.884, "hole_barrier_ev": 2.993, "percent_with_a_gap": 90.0}, "partly_crystallised": false, "strongest_bragg_peak_of_the_cations": 0.218, "mean_atom_of_the_channel_faces": {"bonds_to_insulator_anions": 2.062, "bonds_to_insulator_cations": 0.0, "bonds_along_the_face": 0.0, "share_with_under_four_bonds": 0.0}, "largest_force_left_ev_angstrom": 0.133, "quench_ps": 13.8, "structure_from_learned_potential": {"lattice_angstrom": [[11.361, 0.0, 0.0], [0.0, 11.361, 0.0], [0.0, 0.0, 32.75]], "sites_fractional": [["Ge", 0.0317, 0.0221, 0.4338], ["Ge", 0.2416, 0.2223, 0.4253], ["Ge", 0.0249, 0.5111, 0.4372], ["Ge", 0.2301, 0.7353, 0.4357], ["Ge", 0.5102, 0.0215, 0.4346], ["Ge", 0.7319, 0.2268, 0.4341], ["Ge", 0.5255, 0.5519, 0.447], ["Ge", 0.7455, 0.7247, 0.4432], ["Ge", 0.127, 0.377, 0.3903], ["Ge", 0.3831, 0.1173, 0.384], ["Ge", 0.1285, 0.8765, 0.3903], ["Ge", 0.3805, 0.6277, 0.3945], ["Ge", 0.6211, 0.3876, 0.3947], ["Ge", 0.8823, 0.1262, 0.3921], ["Ge", 0.6285, 0.8673, 0.3974], ["Ge", 0.8846, 0.6276, 0.3945], ["Ge", 0.9999, 0.2521, 0.3473], ["Ge", 0.2507, 0.9956, 0.3454], ["Ge", 0.0009, 0.752, 0.3482], ["Ge", 0.2564, 0.5014, 0.3486], ["Ge", 0.5079, 0.257, 0.3471], ["Ge", 0.752, 0.9957, 0.3504], ["Ge", 0.5028, 0.753, 0.3495], ["Ge", 0.7544, 0.5008, 0.3498], ["Ge", 0.125, 0.125, 0.3035], ["Ge", 0.375, 0.375, 0.3035], ["Ge", 0.125, 0.625, 0.3035], ["Ge", 0.375, 0.875, 0.3035], ["Ge", 0.625, 0.125, 0.3035], ["Ge", 0.875, 0.375, 0.3035], ["Ge", 0.625, 0.625, 0.3035], ["Ge", 0.875, 0.875, 0.3035], ["Ge", 0.0, 0.0, 0.2602], ["Ge", 0.25, 0.25, 0.2602], ["Ge", 0.0, 0.5, 0.2602], ["Ge", 0.25, 0.75, 0.2602], ["Ge", 0.5, 0.0, 0.2602], ["Ge", 0.75, 0.25, 0.2602], ["Ge", 0.5, 0.5, 0.2602], ["Ge", 0.75, 0.75, 0.2602], ["Ge", 0.125, 0.375, 0.2168], ["Ge", 0.375, 0.125, 0.2168], ["Ge", 0.125, 0.875, 0.2168], ["Ge", 0.375, 0.625, 0.2168], ["Ge", 0.625, 0.375, 0.2168], ["Ge", 0.875, 0.125, 0.2168], ["Ge", 0.625, 0.875, 0.2168], ["Ge", 0.875, 0.625, 0.2168], ["Ge", 0.0, 0.25, 0.1734], ["Ge", 0.25, 0.0, 0.1734], ["Ge", 0.0, 0.75, 0.1734], ["Ge", 0.25, 0.5, 0.1734], ["Ge", 0.5, 0.25, 0.1734], ["Ge", 0.75, 0.0, 0.1734], ["Ge", 0.5, 0.75, 0.1734], ["Ge", 0.75, 0.5, 0.1734], ["Ge", 0.125, 0.125, 0.1301], ["Ge", 0.375, 0.375, 0.1301], ["Ge", 0.125, 0.625, 0.1301], ["Ge", 0.375, 0.875, 0.1301], ["Ge", 0.625, 0.125, 0.1301], ["Ge", 0.875, 0.375, 0.1301], ["Ge", 0.625, 0.625, 0.1301], ["Ge", 0.875, 0.875, 0.1301], ["Ge", 0.989, 0.0086, 0.0858], ["Ge", 0.2503, 0.2528, 0.0864], ["Ge", 0.9928, 0.502, 0.0855], ["Ge", 0.2467, 0.7548, 0.0881], ["Ge", 0.5007, 0.9964, 0.086], ["Ge", 0.7569, 0.2501, 0.0866], ["Ge", 0.4956, 0.502, 0.0868], ["Ge", 0.7495, 0.7535, 0.0848], ["Ge", 0.1211, 0.3759, 0.0439], ["Ge", 0.3751, 0.1229, 0.0443], ["Ge", 0.1148, 0.8775, 0.0478], ["Ge", 0.3722, 0.6355, 0.0446], ["Ge", 0.6343, 0.3819, 0.0479], ["Ge", 0.8825, 0.1425, 0.0369], ["Ge", 0.6281, 0.8812, 0.0394], ["Ge", 0.8664, 0.6256, 0.0402], ["Ge", 0.0402, 0.2432, 0.991], ["Ge", 0.2239, 0.0142, 0.0061], ["Ge", 0.0167, 0.7358, 0.0027], ["Ge", 0.2212, 0.5305, 0.0055], ["Ge", 0.5293, 0.2341, 0.0094], ["Ge", 0.7323, 0.0329, 0.9979], ["Ge", 0.5123, 0.7361, 0.9994], ["Ge", 0.7166, 0.5232, 0.9985], ["O", 0.3021, 0.8406, 0.8966], ["O", 0.432, 0.9967, 0.9324], ["O", 0.5087, 0.8345, 0.657], ["O", 0.8924, 0.1628, 0.8709], ["La", 0.1537, 0.5178, 0.5264], ["O", 0.9623, 0.9435, 0.4718], ["O", 0.0176, 0.7586, 0.7427], ["La", 0.5426, 0.6029, 0.6339], ["O", 0.2822, 0.4484, 0.7154], ["O", 0.3166, 0.189, 0.5937], ["O", 0.5044, 0.6458, 0.4901], ["O", 0.0353, 0.3192, 0.9459], ["La", 0.651, 0.5262, 0.5342], ["O", 0.5605, 0.8424, 0.8696], ["O", 0.3464, 0.2584, 0.468], ["La", 0.29, 0.0929, 0.5219], ["La", 0.9075, 0.8765, 0.5316], ["P", 0.9323, 0.6141, 0.5713], ["O", 0.7568, 0.7596, 0.9634], ["O", 0.0613, 0.9732, 0.7546], ["O", 0.8901, 0.8105, 0.6828], ["La", 0.403, 0.6434, 0.8702], ["P", 0.8365, 0.8408, 0.9413], ["O", 0.7952, 0.2285, 0.4855], ["O", 0.926, 0.4128, 0.6555], ["O", 0.442, 0.013, 0.8395], ["P", 0.9944, 0.1484, 0.8363], ["O", 0.2696, 0.8077, 0.4833], ["P", 0.0179, 0.8641, 0.7761], ["P", 0.9134, 0.3922, 0.7016], ["O", 0.7382, 0.0318, 0.5235], ["La", 0.645, 0.4858, 0.7622], ["O", 0.3582, 0.6453, 0.7394], ["P", 0.9296, 0.5399, 0.8337], ["O", 0.8252, 0.4673, 0.7233], ["O", 0.1569, 0.1148, 0.456], ["O", 0.5859, 0.6055, 0.9869], ["O", 0.2711, 0.4521, 0.9596], ["O", 0.4632, 0.3344, 0.9727], ["O", 0.3895, 0.1041, 0.6811], ["O", 0.6211, 0.1358, 0.9798], ["La", 0.5448, 0.8303, 0.5242], ["P", 0.79, 0.1551, 0.5264], ["O", 0.0376, 0.6446, 0.6793], ["La", 0.7587, 0.0374, 0.7659], ["P", 0.5887, 0.9183, 0.6343], ["La", 0.2492, 0.0287, 0.802], ["O", 0.6954, 0.2207, 0.8986], ["O", 0.2827, 0.4142, 0.5957], ["O", 0.1727, 0.2801, 0.5459], ["O", 0.4081, 0.8079, 0.8154], ["La", 0.1221, 0.4144, 0.8908], ["O", 0.9167, 0.1463, 0.5432], ["La", 0.6971, 0.4481, 0.8885], ["P", 0.4147, 0.3533, 0.8259], ["O", 0.5855, 0.6775, 0.5708], ["La", 0.4943, 0.1538, 0.8883], ["O", 0.566, 0.0771, 0.7288], ["O", 0.4607, 0.3872, 0.7838], ["O", 0.7619, 0.3086, 0.8328], ["O", 0.6981, 0.0946, 0.8368], ["O", 0.7211, 0.8769, 0.6432], ["O", 0.5832, 0.0481, 0.6513], ["O", 0.8675, 0.2601, 0.7081], ["O", 0.8381, 0.5143, 0.5661], ["P", 0.2384, 0.8228, 0.5307], ["P", 0.3617, 0.8847, 0.9353], ["O", 0.1032, 0.8581, 0.679], ["O", 0.4461, 0.9979, 0.4832], ["O", 0.9724, 0.8148, 0.9561], ["O", 0.04, 0.3982, 0.7182], ["O", 0.9221, 0.4808, 0.8766], ["P", 0.02, 0.7671, 0.6941], ["O", 0.3193, 0.9418, 0.7457], ["P", 0.3835, 0.3933, 0.9401], ["O", 0.012, 0.1283, 0.6703], ["O", 0.7579, 0.4556, 0.9545], ["O", 0.1346, 0.909, 0.5345], ["P", 0.7531, 0.7966, 0.6826], ["O", 0.6008, 0.6044, 0.8613], ["La", 0.1932, 0.0464, 0.699], ["O", 0.0345, 0.4883, 0.8112], ["O", 0.5968, 0.9069, 0.7979], ["O", 0.7235, 0.2403, 0.5564], ["P", 0.5184, 0.125, 0.6892], ["P", 0.7601, 0.197, 0.8579], ["La", 0.1476, 0.4863, 0.6551], ["O", 0.8077, 0.9736, 0.9533], ["O", 0.6848, 0.575, 0.4505], ["O", 0.9269, 0.1408, 0.7965], ["O", 0.1392, 0.6184, 0.4553], ["O", 0.1836, 0.6148, 0.8854], ["O", 0.8889, 0.7211, 0.5939], ["P", 0.5021, 0.8938, 0.8321], ["P", 0.4148, 0.3465, 0.497], ["O", 0.3341, 0.2964, 0.913], ["P", 0.2282, 0.2917, 0.5891], ["O", 0.0372, 0.5396, 0.5903], ["O", 0.4509, 0.2643, 0.5314], ["O", 0.4543, 0.4891, 0.9198], ["O", 0.5579, 0.2463, 0.6755], ["La", 0.7285, 0.7395, 0.8303], ["O", 0.5836, 0.4356, 0.5955], ["O", 0.0749, 0.2578, 0.8384], ["O", 0.3212, 0.4477, 0.8388], ["O", 0.8172, 0.0549, 0.6982], ["O", 0.5021, 0.511, 0.7042], ["O", 0.5757, 0.9327, 0.5891], ["O", 0.615, 0.1313, 0.4464], ["O", 0.2007, 0.1737, 0.7548], ["O", 0.3453, 0.8923, 0.5476], ["O", 0.2621, 0.9033, 0.9679], ["O", 0.3376, 0.4498, 0.5063], ["La", 0.1746, 0.3564, 0.7741], ["O", 0.1251, 0.2871, 0.6203], ["O", 0.2264, 0.7039, 0.5502], ["O", 0.3525, 0.2321, 0.8264], ["O", 0.85, 0.8327, 0.8953], ["O", 0.3407, 0.5938, 0.6636], ["O", 0.0099, 0.4386, 0.4832], ["O", 0.9765, 0.6585, 0.5293], ["O", 0.135, 0.1183, 0.9806], ["La", 0.5497, 0.2466, 0.6008], ["O", 0.1064, 0.8291, 0.8089], ["P", 0.3716, 0.5487, 0.7077], ["O", 0.5288, 0.4018, 0.4781], ["O", 0.7469, 0.7737, 0.4951], ["La", 0.4788, 0.8164, 0.7407], ["La", 0.0807, 0.779, 0.8805], ["O", 0.9436, 0.6738, 0.8411], ["O", 0.8892, 0.8739, 0.79], ["O", 0.5182, 0.3439, 0.8564], ["O", 0.8059, 0.5338, 0.8141], ["O", 0.122, 0.6335, 0.9818], ["O", 0.8231, 0.1909, 0.6365], ["O", 0.439, 0.7768, 0.9506], ["La", 0.9232, 0.3122, 0.5905], ["O", 0.702, 0.853, 0.7202], ["P", 0.8826, 0.1508, 0.6761], ["O", 0.6184, 0.6688, 0.774], ["O", 0.7104, 0.6742, 0.6742], ["O", 0.0664, 0.0406, 0.8478]]}, "structure_after_r2scan": {"lattice_angstrom": [[11.361, 0.0, 0.0], [0.0, 11.361, 0.0], [0.0, 0.0, 32.75]], "sites_fractional": [["Ge", 0.0214, 0.0242, 0.4311], ["Ge", 0.2319, 0.2257, 0.4215], ["Ge", 0.0136, 0.5149, 0.4313], ["Ge", 0.2182, 0.7371, 0.432], ["Ge", 0.4999, 0.0244, 0.431], ["Ge", 0.7213, 0.2338, 0.4343], ["Ge", 0.5136, 0.5582, 0.4442], ["Ge", 0.7357, 0.7282, 0.4407], ["Ge", 0.1208, 0.3808, 0.3875], ["Ge", 0.3733, 0.1198, 0.3814], ["Ge", 0.1193, 0.879, 0.3883], ["Ge", 0.3726, 0.6328, 0.3932], ["Ge", 0.6129, 0.3922, 0.3945], ["Ge", 0.8736, 0.1331, 0.3924], ["Ge", 0.6218, 0.8707, 0.3964], ["Ge", 0.8743, 0.6323, 0.392], ["Ge", 0.997, 0.2502, 0.3461], ["Ge", 0.2462, 0.9929, 0.3436], ["Ge", 0.9977, 0.7505, 0.3463], ["Ge", 0.2555, 0.5016, 0.3472], ["Ge", 0.5069, 0.2567, 0.3465], ["Ge", 0.7502, 0.997, 0.3499], ["Ge", 0.5008, 0.7528, 0.3483], ["Ge", 0.7496, 0.4988, 0.3485], ["Ge", 0.125, 0.125, 0.3035], ["Ge", 0.375, 0.375, 0.3035], ["Ge", 0.125, 0.625, 0.3035], ["Ge", 0.375, 0.875, 0.3035], ["Ge", 0.625, 0.125, 0.3035], ["Ge", 0.875, 0.375, 0.3035], ["Ge", 0.625, 0.625, 0.3035], ["Ge", 0.875, 0.875, 0.3035], ["Ge", 0.0, 0.0, 0.2602], ["Ge", 0.25, 0.25, 0.2602], ["Ge", 0.0, 0.5, 0.2602], ["Ge", 0.25, 0.75, 0.2602], ["Ge", 0.5, 0.0, 0.2602], ["Ge", 0.75, 0.25, 0.2602], ["Ge", 0.5, 0.5, 0.2602], ["Ge", 0.75, 0.75, 0.2602], ["Ge", 0.125, 0.375, 0.2168], ["Ge", 0.375, 0.125, 0.2168], ["Ge", 0.125, 0.875, 0.2168], ["Ge", 0.375, 0.625, 0.2168], ["Ge", 0.625, 0.375, 0.2168], ["Ge", 0.875, 0.125, 0.2168], ["Ge", 0.625, 0.875, 0.2168], ["Ge", 0.875, 0.625, 0.2168], ["Ge", 0.0, 0.25, 0.1734], ["Ge", 0.25, 0.0, 0.1734], ["Ge", 0.0, 0.75, 0.1734], ["Ge", 0.25, 0.5, 0.1734], ["Ge", 0.5, 0.25, 0.1734], ["Ge", 0.75, 0.0, 0.1734], ["Ge", 0.5, 0.75, 0.1734], ["Ge", 0.75, 0.5, 0.1734], ["Ge", 0.125, 0.125, 0.1301], ["Ge", 0.375, 0.375, 0.1301], ["Ge", 0.125, 0.625, 0.1301], ["Ge", 0.375, 0.875, 0.1301], ["Ge", 0.625, 0.125, 0.1301], ["Ge", 0.875, 0.375, 0.1301], ["Ge", 0.625, 0.625, 0.1301], ["Ge", 0.875, 0.875, 0.1301], ["Ge", 0.9905, 0.0067, 0.0863], ["Ge", 0.2527, 0.2503, 0.0867], ["Ge", 0.9915, 0.5012, 0.0865], ["Ge", 0.2477, 0.7544, 0.0888], ["Ge", 0.5007, 0.998, 0.0855], ["Ge", 0.7543, 0.2518, 0.0855], ["Ge", 0.498, 0.4999, 0.0865], ["Ge", 0.751, 0.752, 0.0851], ["Ge", 0.1186, 0.3725, 0.0465], ["Ge", 0.3786, 0.1261, 0.0418], ["Ge", 0.1173, 0.8757, 0.0478], ["Ge", 0.3749, 0.6362, 0.0457], ["Ge", 0.6334, 0.3835, 0.0437], ["Ge", 0.8851, 0.1409, 0.0374], ["Ge", 0.6285, 0.8782, 0.0399], ["Ge", 0.8692, 0.6246, 0.0399], ["Ge", 0.0435, 0.2432, 0.9914], ["Ge", 0.2248, 0.0141, 0.0066], ["Ge", 0.0271, 0.7276, 0.0031], ["Ge", 0.2271, 0.5224, 0.0108], ["Ge", 0.5343, 0.2318, 0.0036], ["Ge", 0.7391, 0.0249, 0.9997], ["Ge", 0.5122, 0.7357, 0.9997], ["Ge", 0.7203, 0.5288, 0.9959], ["O", 0.297, 0.833, 0.8984], ["O", 0.4224, 0.998, 0.9313], ["O", 0.4974, 0.8523, 0.6576], ["O", 0.8895, 0.161, 0.8697], ["La", 0.1317, 0.5156, 0.5208], ["O", 0.9547, 0.9485, 0.4703], ["O", 0.0138, 0.7598, 0.7382], ["La", 0.5268, 0.6219, 0.6303], ["O", 0.2712, 0.4481, 0.7106], ["O", 0.2761, 0.1633, 0.5875], ["O", 0.4971, 0.6567, 0.4865], ["O", 0.0384, 0.32, 0.9466], ["La", 0.6344, 0.5431, 0.5305], ["O", 0.5565, 0.8361, 0.8677], ["O", 0.3415, 0.2593, 0.4619], ["La", 0.2751, 0.0888, 0.5164], ["La", 0.9013, 0.8786, 0.5303], ["P", 0.9186, 0.6152, 0.5682], ["O", 0.766, 0.7524, 0.9685], ["O", 0.0703, 0.9697, 0.7539], ["O", 0.8796, 0.8039, 0.6791], ["La", 0.3987, 0.64, 0.8698], ["P", 0.8432, 0.8312, 0.9439], ["O", 0.7641, 0.2281, 0.4883], ["O", 0.908, 0.4127, 0.6526], ["O", 0.4372, 0.0086, 0.8397], ["P", 0.9906, 0.142, 0.8351], ["O", 0.2533, 0.8163, 0.4783], ["P", 0.0175, 0.8614, 0.7733], ["P", 0.9005, 0.3929, 0.699], ["O", 0.7048, 0.0225, 0.5187], ["La", 0.6321, 0.4813, 0.758], ["O", 0.3357, 0.6509, 0.7333], ["P", 0.9188, 0.5326, 0.8303], ["O", 0.8114, 0.467, 0.7205], ["O", 0.1468, 0.118, 0.4517], ["O", 0.5848, 0.6054, 0.9864], ["O", 0.2957, 0.4125, 0.9771], ["O", 0.4845, 0.3014, 0.9554], ["O", 0.3974, 0.1329, 0.6785], ["O", 0.6289, 0.1252, 0.9803], ["La", 0.5447, 0.8518, 0.5228], ["P", 0.7547, 0.1448, 0.5272], ["O", 0.0373, 0.6501, 0.6738], ["La", 0.7537, 0.0378, 0.7648], ["P", 0.5801, 0.9333, 0.6344], ["La", 0.2467, 0.0292, 0.8008], ["O", 0.6904, 0.2159, 0.8972], ["O", 0.2849, 0.3825, 0.5974], ["O", 0.1632, 0.2873, 0.5388], ["O", 0.4006, 0.8053, 0.8146], ["La", 0.1161, 0.4079, 0.8875], ["O", 0.8812, 0.1301, 0.5436], ["La", 0.6946, 0.4422, 0.8857], ["P", 0.407, 0.3495, 0.8248], ["O", 0.5769, 0.6954, 0.5677], ["La", 0.4858, 0.1553, 0.8876], ["O", 0.577, 0.1135, 0.7275], ["O", 0.4561, 0.3786, 0.7827], ["O", 0.7519, 0.2978, 0.8303], ["O", 0.6976, 0.0823, 0.8372], ["O", 0.711, 0.8827, 0.6413], ["O", 0.5887, 0.061, 0.6521], ["O", 0.86, 0.2602, 0.7068], ["O", 0.8215, 0.5181, 0.5635], ["P", 0.2289, 0.8205, 0.5263], ["P", 0.358, 0.8829, 0.936], ["O", 0.0899, 0.8676, 0.6746], ["O", 0.4377, 0.0032, 0.4798], ["O", 0.9805, 0.8051, 0.9565], ["O", 0.0282, 0.4049, 0.7142], ["O", 0.9137, 0.4716, 0.8728], ["P", 0.0135, 0.7709, 0.6898], ["O", 0.3277, 0.9467, 0.7439], ["P", 0.3789, 0.3841, 0.9406], ["O", 0.0343, 0.1473, 0.6789], ["O", 0.7606, 0.4652, 0.9512], ["O", 0.124, 0.9046, 0.5324], ["P", 0.7428, 0.8017, 0.6805], ["O", 0.5953, 0.6, 0.8612], ["La", 0.2066, 0.0421, 0.6973], ["O", 0.0217, 0.4813, 0.8068], ["O", 0.5893, 0.9042, 0.7961], ["O", 0.6871, 0.2214, 0.559], ["P", 0.5276, 0.1496, 0.6868], ["P", 0.7553, 0.1891, 0.8568], ["La", 0.131, 0.4812, 0.651], ["O", 0.8162, 0.9643, 0.9555], ["O", 0.6736, 0.5802, 0.4455], ["O", 0.9235, 0.1343, 0.7953], ["O", 0.1257, 0.6213, 0.4508], ["O", 0.1741, 0.6073, 0.8837], ["O", 0.8786, 0.7242, 0.5904], ["P", 0.4963, 0.8901, 0.831], ["P", 0.3968, 0.3517, 0.4924], ["O", 0.3115, 0.3049, 0.9116], ["P", 0.2051, 0.2794, 0.5837], ["O", 0.0234, 0.5401, 0.5864], ["O", 0.4235, 0.2722, 0.5286], ["O", 0.4287, 0.496, 0.9234], ["O", 0.5682, 0.268, 0.67], ["La", 0.7206, 0.7342, 0.8277], ["O", 0.5572, 0.4539, 0.5905], ["O", 0.0734, 0.2502, 0.8361], ["O", 0.3077, 0.4406, 0.8344], ["O", 0.8444, 0.0466, 0.701], ["O", 0.4877, 0.5223, 0.7005], ["O", 0.5597, 0.9473, 0.5896], ["O", 0.5996, 0.1403, 0.4385], ["O", 0.2049, 0.1731, 0.7538], ["O", 0.336, 0.8894, 0.5428], ["O", 0.2613, 0.8995, 0.9696], ["O", 0.3138, 0.4534, 0.4968], ["La", 0.1656, 0.3552, 0.7698], ["O", 0.0944, 0.2882, 0.6109], ["O", 0.2175, 0.6984, 0.5432], ["O", 0.3537, 0.2245, 0.8277], ["O", 0.8496, 0.8194, 0.898], ["O", 0.3239, 0.5932, 0.658], ["O", 0.9909, 0.4407, 0.4765], ["O", 0.9616, 0.6578, 0.5258], ["O", 0.1357, 0.117, 0.9807], ["La", 0.4979, 0.2715, 0.6001], ["O", 0.1016, 0.8185, 0.8066], ["P", 0.3549, 0.5529, 0.7026], ["O", 0.5143, 0.4084, 0.4772], ["O", 0.7417, 0.7746, 0.4923], ["La", 0.4742, 0.8076, 0.7395], ["La", 0.073, 0.7727, 0.8775], ["O", 0.9328, 0.6662, 0.8384], ["O", 0.8886, 0.8735, 0.7867], ["O", 0.5062, 0.3518, 0.8573], ["O", 0.7938, 0.5261, 0.8115], ["O", 0.1319, 0.6223, 0.9832], ["O", 0.8507, 0.1697, 0.6367], ["O", 0.4423, 0.7806, 0.9513], ["La", 0.89, 0.3079, 0.589], ["O", 0.6954, 0.8601, 0.7184], ["P", 0.902, 0.1475, 0.6791], ["O", 0.607, 0.6642, 0.7727], ["O", 0.6922, 0.6815, 0.6727], ["O", 0.0613, 0.0338, 0.8472]]}, "definitions": "The barrier for holes is the channel's valence edge less the insulator's, and that for electrons is the insulator's conduction edge less the channel's. By our own rule, the glass's valence edge passes over one filled level for every 20 anions, which in oxides usually puts it 0.2 to 0.7 eV under the highest, and with nitrogen can put it further. Its conduction edge passes over up to as many empty levels that are spread over fewer than ten atoms.", "run_times": ["r²SCAN and HSE06 on the channel's crystal in our DFT code (8 atoms): 44 s on 16 vCPUs (Intel Xeon).", "melt, quench and vibrations of the glass with PET-MAD, 6 runs (102 atoms): 2,076 to 2,611 s each on 4 vCPUs (AMD EPYC).", "r²SCAN relaxation of the glass in our DFT code, 6 runs (102 atoms): 250 to 768 s each on 16 vCPUs (AMD EPYC, Intel Xeon).", "levels of the glass in our DFT code, once with HSE06 and twice with dielectric-dependent PBE0, 6 runs (102 atoms): 249 to 305 s each on 16 vCPUs (AMD EPYC).", "melt and quench of the insulator on the channel with PET-MAD, 10 runs (230 atoms): 786 to 1,246 s each on 16 vCPUs (AMD EPYC, Intel Xeon).", "r²SCAN relaxation of the stack in our DFT code, 10 runs (230 atoms): 304 to 560 s each on 16 vCPUs (AMD EPYC, Intel Xeon)."]}